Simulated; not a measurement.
{"formula": "Ti2SnC", "space_group": "P6_3/mmc", "property": "the elastic constants, and the bulk, shear and Young's moduli", "method": {"name": "small strains, starting from the crystal as relaxed in vdW-DF2", "program": "VASP 6.6.1", "run_in": "vdW-DF2", "as_run": ["VASP strained the relaxed crystal, in vdW-DF2."], "in_general": "The cell is strained slightly along each independent direction, its atoms are relaxed, and the elastic constants are read from the stresses, in the ground state's own method and magnetic order. The moduli are Hill's means for a dense polycrystal at 0 K. They say how a perfect crystal gives at first, and nothing of when it yields or breaks. Our DFT code, VASP or ABINIT gives the forces and stresses, and our own scripts fit the constants to them. Outside our DFT code they also relax the atoms, and they correct VASP's stress for its cutoff."}, "notes": ["VASP strained the relaxed crystal, in vdW-DF2."], "structure": {"cell": {"a": 3.252, "c": 13.998}, "sites": [["Ti", "4f", "1/3", "2/3", 0.5795], ["Sn", "2c", "1/3", "2/3", 0.25], ["C", "2a", 0, 0, 0]], "relaxed_in": "vdW-DF2", "starting_structure": "a calculated one from the Materials Project"}, "values": {"bulk_modulus_in_GPa": 112, "shear_modulus_in_GPa": 74, "Young's_modulus_in_GPa": 182}, "notes_on_the_results": {"notes": ["Elastic constants in GPa (atoms relaxed under strains of about 2%, x along a and y in the plane of a and b): C₁₁ = 217, C₁₂ = 72.1, C₁₃ = 53.3, C₃₃ = 217, C₄₄ = 70.9.", "A polycrystal, by Hill's mean: bulk modulus 112 GPa, shear modulus 74.1 GPa, Young's modulus 182 GPa, Poisson's ratio 0.23."]}, "run_times": {"this_calculation": ["The learned potential PET-OMat, finite-difference Hessian to precondition DFT's relaxation, 4 runs (8 atoms): 7 to 8 s each on 4 vCPUs (AMD EPYC), summing to 30 s.", "VASP, vdW-DF2 relaxation in a fixed cell for the elastic constants, 4 runs (8 atoms, 2,205 k-points, 3 steps): 6.4 to 74 min each on 16 vCPUs (AMD EPYC), summing to 1.9 h.", "Together these used 30 vCPU-hours."]}}